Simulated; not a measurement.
{"material": "amorphous Ta₈₆Ti₈Ga₆ oxide", "family": "optical oxide films and glasses", "design": {"base": "Ta", "second": "Ti", "second_percent": 8, "third": "Ga", "third_percent": 6, "fourth": null, "fourth_percent": 0}, "nominal_atomic_percent": {"Ga": 1.76, "O": 70.59, "Ta": 25.29, "Ti": 2.35}, "method": "One cell of this glass, which learned potentials quenched from the melt and DFT then relaxed. One cell's values scatter about the glass's. Springs kept the hot anions from pairing. So fast a quench leaves more disorder than a real glass has, and the composition may really crystallise or unmix. VASP then calculated the cells in r²SCAN+rVV10 at one k-point, without spin. A cell counts as relaxed if no force is over 0.15 eV/Å. A learned potential proposes how the ions follow a strain or a field, and directions in which it slides are pinned. That can leave one cell's modulus a fifth too high. The moduli are Voigt's averages, an upper bound. Neighbours are counted within 1.32 times the cation's usual distance to its three nearest anions, and their means are over the cations. The mean bond length averages each kind of bond's median. The formation energy is from the elements' crystals and molecules, whose runs had their own cutoff and k-meshes, with no correction. The electrons' responses are plain r²SCAN's. The spectrum is of independent electrons on a finer mesh, with the empty bands raised by HSE06's shift. Tauc's line is fitted where α is 30,000 to 200,000 per cm, and no gap is given where it ends well below the cells' lowest transitions. The index is at 633 nm, from ε∞ in a finite field, with that spectrum's dispersion.", "check_against_measurements": {"summary": "Against measurements on dense films and bulk glasses of oxides and oxynitrides, this method's mean error, and its root-mean-square error in a change, were: density 1% low and 5% (45 cases); Young's modulus 18% low and 21% (29 cases); index 1% high and 3% (34 cases); dielectric constant κ 3% low and 37% (76 cases); Tauc gap 13% low and 23% (31 cases, and 1 with no value). Over amorphous materials of all sorts, they were 1% high and 2% for 50 bond lengths, and 1% high and 13% for 53 coordination numbers. No formation energy or thermal conductivity was compared.", "properties": {"density": {"bar": "met", "least_change_taken_as_resolved": "12%"}, "Young's modulus": {"bar": "missed, with an error in a change of 21% (23% among films), against a bar of 11% and 64% for predicting no change", "least_change_taken_as_resolved": "26%"}, "refractive index": {"bar": "missed, with an error in a change of 4.1% among films, against a bar of 3.5% and 19% for predicting no change", "least_change_taken_as_resolved": "7%"}, "dielectric constant κ": {"bar": "missed, with an error in a change of 37% (45% among films), against a bar of 15% and 90% for predicting no change", "least_change_taken_as_resolved": "57%"}, "Tauc gap": {"bar": "missed, with an error in a change of 23%, against a bar of 9% and 39% for predicting no change", "least_change_taken_as_resolved": "26%"}, "mean bond length": {"bar": "missed, with an error in a change of 2.7% among films, against a bar of 2% and 22% for predicting no change", "least_change_taken_as_resolved": "4%"}, "mean coordination number": {"bar": "missed, with an error in a change of 13% (15% among films), against a bar of 10% and 69% for predicting no change", "least_change_taken_as_resolved": "17%"}}}, "atoms_in_the_cell": {"Ga": 2, "O": 72, "Ta": 26, "Ti": 2}, "density_g_per_cm3": 7.196, "youngs_modulus_gpa": 84.964, "mean_coordination": 5.567, "mean_bond_length_angstrom": 1.955, "formation_energy_ev_per_atom": -2.983, "bulk_modulus_gpa": 61.778, "shear_modulus_gpa": 33.43, "failures": [], "structure_from_the_learned_potential": {"cubic_cell_side_angstrom": 11.349, "positions_angstrom": {"Ga": [[4.499, 1.968, 4.45], [2.587, 0.781, 1.769]], "O": [[6.862, 2.117, 7.174], [4.731, 4.512, 7.213], [10.402, 5.353, 6.386], [8.753, 6.123, 8.297], [3.328, 8.549, 1.194], [3.352, 3.41, 3.958], [5.482, 10.716, 11.113], [6.646, 6.765, 6.331], [8.088, 0.011, 8.631], [8.977, 8.786, 9.128], [2.084, 5.597, 5.436], [0.206, 10.786, 8.982], [2.628, 9.803, 10.142], [9.901, 2.521, 6.134], [9.092, 1.564, 10.614], [5.328, 8.498, 5.316], [5.801, 8.143, 2.873], [3.402, 0.767, 0.038], [8.525, 1.072, 4.762], [5.065, 10.553, 2.157], [5.58, 7.747, 0.091], [7.221, 10.099, 3.951], [10.086, 3.017, 1.474], [3.359, 5.969, 2.118], [8.962, 2.964, 8.594], [0.771, 7.728, 2.632], [2.887, 0.4, 8.336], [9.561, 8.627, 2.516], [9.64, 5.864, 2.16], [3.919, 7.403, 7.273], [9.319, 0.39, 1.799], [4.692, 2.824, 0.432], [7.602, 9.707, 1.272], [4.462, 5.925, 4.703], [3.286, 9.236, 3.868], [6.358, 5.559, 2.812], [8.605, 3.679, 3.823], [4.117, 1.427, 2.559], [0.502, 2.767, 7.821], [11.009, 4.886, 9.132], [7.597, 3.745, 1.187], [3.64, 2.937, 9.138], [6.811, 1.814, 11.061], [1.013, 4.651, 3.072], [6.368, 3.456, 9.285], [9.841, 10.893, 6.695], [6.906, 9.655, 6.959], [5.409, 1.001, 8.941], [1.343, 1.776, 10.031], [8.024, 4.396, 6.354], [0.196, 9.028, 0.335], [0.732, 0.657, 6.368], [6.894, 1.252, 2.063], [6.134, 2.788, 4.591], [2.197, 5.405, 8.27], [1.973, 4.386, 10.913], [10.283, 10.661, 4.05], [9.223, 7.448, 11.31], [4.811, 5.206, 11.12], [1.525, 10.794, 2.204], [1.648, 2.337, 1.403], [9.112, 8.121, 6.483], [4.827, 0.156, 4.809], [6.522, 7.6, 8.897], [0.624, 7.658, 9.165], [0.07, 1.873, 3.866], [7.371, 5.559, 10.686], [4.772, 9.591, 8.467], [0.288, 6.273, 0.237], [8.085, 6.36, 4.369], [4.042, 2.085, 6.322], [2.763, 6.908, 10.467]], "Ta": [[8.142, 7.038, 9.765], [6.101, 6.797, 4.254], [5.007, 2.65, 7.734], [2.771, 2.727, 10.745], [8.781, 10.255, 2.893], [7.796, 2.735, 5.381], [8.524, 1.893, 0.984], [10.501, 7.345, 1.367], [0.278, 3.035, 2.49], [6.263, 4.03, 11.067], [3.324, 5.702, 6.886], [1.06, 5.829, 9.915], [10.413, 0.737, 5.305], [5.685, 8.221, 7.33], [2.096, 9.028, 2.477], [4.216, 10.908, 9.566], [10.316, 3.806, 7.602], [1.122, 0.946, 8.215], [3.97, 6.773, 0.451], [0.861, 9.289, 10.004], [8.713, 6.236, 6.281], [5.248, 9.934, 4.041], [2.817, 5.102, 3.736], [7.642, 1.686, 9.159], [5.368, 0.994, 1.044], [8.678, 9.714, 7.543]], "Ti": [[8.136, 4.989, 2.746], [5.959, 9.21, 1.124]]}}, "structure_relaxed_by_dft": {"cubic_cell_side_angstrom": 11.202, "positions_angstrom": {"Ga": [[4.347, 2.0, 4.396], [2.499, 0.783, 1.772]], "O": [[6.766, 1.908, 7.042], [4.771, 4.401, 7.098], [10.343, 5.236, 6.155], [8.807, 5.862, 8.143], [3.3, 8.582, 1.08], [3.198, 3.447, 3.9], [5.376, 10.569, 10.99], [6.618, 6.658, 6.287], [7.848, 10.954, 8.716], [9.563, 8.672, 9.032], [2.015, 5.684, 5.407], [0.031, 10.835, 8.809], [2.292, 9.714, 9.85], [9.686, 2.333, 6.08], [8.976, 1.336, 10.468], [5.181, 8.35, 5.314], [5.689, 8.022, 2.842], [3.308, 0.723, 0.044], [8.464, 0.923, 4.486], [4.983, 10.438, 2.169], [5.579, 7.683, 0.025], [7.059, 9.949, 3.976], [9.979, 3.054, 1.302], [3.295, 6.075, 2.144], [8.803, 2.797, 8.517], [0.752, 7.585, 2.617], [2.876, 0.46, 8.206], [9.377, 8.57, 2.566], [9.495, 5.768, 2.14], [4.018, 7.219, 7.354], [9.347, 0.442, 1.846], [4.631, 2.778, 0.422], [7.528, 9.732, 1.319], [4.392, 5.821, 4.726], [3.2, 9.07, 3.815], [6.221, 5.434, 2.781], [8.528, 3.543, 3.727], [4.038, 1.448, 2.54], [0.429, 2.762, 7.601], [10.884, 4.718, 9.034], [7.501, 3.713, 1.125], [3.592, 2.95, 9.024], [6.72, 1.797, 10.93], [0.887, 4.72, 3.013], [6.277, 3.358, 9.105], [9.612, 10.769, 6.629], [6.893, 9.598, 6.715], [5.3, 0.946, 8.877], [1.286, 1.83, 9.917], [8.04, 4.217, 6.296], [0.085, 8.922, 0.318], [0.815, 0.545, 6.239], [6.863, 1.202, 2.061], [6.042, 2.707, 4.533], [2.223, 5.226, 8.184], [1.984, 4.397, 10.907], [10.289, 10.402, 4.064], [8.955, 7.47, 0.076], [4.772, 5.154, 11.026], [1.416, 10.673, 2.233], [1.638, 2.373, 1.4], [9.042, 7.979, 6.421], [4.66, 0.168, 4.796], [6.984, 7.928, 8.711], [0.677, 7.488, 8.94], [0.057, 1.896, 3.813], [7.306, 5.508, 10.385], [4.74, 9.415, 8.445], [0.162, 6.249, 0.165], [7.984, 6.236, 4.275], [3.826, 2.093, 6.224], [2.767, 6.826, 10.292]], "Ta": [[8.276, 6.916, 9.62], [6.007, 6.685, 4.222], [4.902, 2.531, 7.62], [2.745, 2.739, 10.648], [8.658, 10.269, 2.997], [7.73, 2.554, 5.28], [8.468, 1.846, 0.949], [10.329, 7.316, 1.438], [0.235, 3.077, 2.435], [6.197, 3.979, 10.868], [3.356, 5.599, 6.805], [1.071, 5.744, 9.775], [10.418, 0.694, 5.219], [5.713, 8.21, 7.234], [2.044, 8.918, 2.403], [3.971, 10.703, 9.501], [10.04, 3.811, 7.498], [1.083, 1.031, 8.114], [3.946, 6.763, 0.443], [0.448, 9.154, 9.734], [8.669, 6.148, 6.131], [5.122, 9.81, 4.037], [2.667, 5.156, 3.707], [7.469, 1.523, 9.047], [5.309, 0.964, 1.055], [8.635, 9.561, 7.562]], "Ti": [[8.003, 4.877, 2.694], [5.93, 9.122, 1.108]]}}, "run_times": ["melt and quench on the learned potential PET-MAD-S 1.6 (with VASP's single points, to correct its pressure), 6 runs (98 to 102 atoms): 7,706 to 10,685 s each on 4 vCPUs (AMD EPYC).", "r²SCAN+rVV10 relaxation in VASP, 6 runs (98 to 102 atoms): 928 to 5,994 s each on 16 vCPUs (AMD EPYC).", "r²SCAN response to a field in VASP, 4 runs (99 to 102 atoms): 2,406 to 5,158 s each on 16 vCPUs (AMD EPYC).", "r²SCAN+rVV10 force constants in VASP, 4 runs (99 to 102 atoms): 1,341 to 2,041 s each on 16 vCPUs (AMD EPYC, Intel Xeon).", "r²SCAN+rVV10 elastic constants in VASP, 6 runs (98 to 102 atoms): 2,393 to 3,470 s each on 16 vCPUs (AMD EPYC).", "HSE06 levels in VASP, 4 runs (99 to 102 atoms): 225 to 790 s each on 16 vCPUs (AMD EPYC, Intel Xeon).", "r²SCAN optical spectrum in VASP, 4 runs (99 to 102 atoms): 744 to 1,848 s each on 16 vCPUs (AMD EPYC, Intel Xeon).", "r²SCAN response to a field in VASP (again, by damped steps, as the Born charges had missed their sum rule) (102 atoms): 4,313 s on 16 vCPUs (AMD EPYC)."]}